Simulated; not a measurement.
{"material": "amorphous SiO₂/largely crystalline HfO₂ with an oxide layer of 50% Dy and 50% Ra, at 3.6×10¹⁴ cations/cm²", "family": "thinner and thicker dipole layers between amorphous silica and largely crystalline hafnia", "design": {"dopant": "Ra", "codopant": "Dy", "share": 50, "cations": 4}, "added_cations_1e14_per_cm2": {"Dy": 1.81, "Ra": 1.81}, "method": "Learned potentials made this structure. NEP89 quenched the two films, and PET-MAD relaxed them, and then, with every mass set to 25 u, melted the middle of the stack at 5000 K, held it at 3200 K for 4.5 ps, cooled it to 1400 K in 9 ps and then to 100 K, and relaxed it. r²SCAN in our DFT code at 500 eV (PAW, Γ point, dipole correction) then relaxed it for up to 12 steps, towards 0.12 eV/Å. Atoms tagged 0 stayed where the potentials put them, and those tagged 2 moved as one body. The undoped stacks' and crystalline oxides' values were calculated beforehand in our DFT code, with the same PAW files. A threshold shift is the vacuum step of a blank, which is the same stack with a layer of HfO₂, less this stack's. The learned potential is poor for open 4f shells, so it melted Y in place of Dy, and only the DFT relaxation tells the two apart. There Dy is trivalent, with its 4f electrons held in the core, so their levels are left out of the gap. The blank's layer has as many cations as this one. What HSE06 adds to the blank is taken from a blank with eight. No cell was tested for whether bonds still join the silica to the hafnia.", "check_against_measurements": "At this dose the method failed its check. With La, Al and Y, mean shifts from the blank were 0.165 V off, where predicting no shift gives 0.166, though the three came out in the measured order. From the stack with no layer, which wasn't the check's zero, they were 0.05 V off. The measured values were interpolated or scaled from other doses, and the other elements and quantities are unchecked at this one. Measured with Dy alone, in other stacks: about −0.25 V from a 1 nm cap, of which an unknown share reached the interface (Van Elshocht et al., Journal of Vacuum Science and Technology B 27, 209, 2009). No measured shift was compared for Ra.", "limits": "There is no silicon channel, gate metal or fixed charge, and the layer was put at the interface by hand. The potentials have no explicit long-range electrostatics. PET-MAD's energies favour large dipoles more than r²SCAN's do, so it probably exaggerates differences between layers. The slab's free faces can set its gap. The melt's height is fixed by an assumed volume for each oxide, which the added thickness mostly repeats.", "note": "This is one small glass. Its step scatters from glass to glass by 0.6 to 1.2 V, depending on the layer, so only the mean of many is a prediction. A state's shares are as our DFT code divides it among the atoms, and another division would give other shares.", "caution": "Some of these results are doubtful; see the notes after them.", "zero_of_the_shifts": "The blank only adds HfO₂ to HfO₂, which should shift nothing, yet its vacuum step lies 0.21 ± 0.05 V from that of the stack with no layer, for an unknown cause. So the zero of these shifts is unsure by about that much, and those from the blank were mostly more negative than the measured ones.", "threshold_shift_of_all_cells_V": {"mean": -0.518, "standard_error": 0.079, "cells": 128, "mean_from_the_stack_with_no_layer": -0.305}, "r2SCAN": {"vacuum_step_hafnia_less_silica_eV": 0.128, "slab_gap_eV": 3.81, "highest_filled_state_shares": {"O": 0.96, "Si": 0.0, "Hf": 0.04, "Dy": 0.0, "Ra": 0.0}, "lowest_empty_state_shares": {"O": 0.69, "Si": 0.27, "Hf": 0.02, "Dy": 0.01, "Ra": 0.01}, "threshold_shift_V": -1.457, "largest_force_left_eV_per_angstrom": 0.1, "dopants": {"Dy": {"effective_coordination_number": 5.12, "oxygen_bond_angstrom": 2.274, "share_of_its_oxygens_on_Si": 0.58, "share_of_its_oxygens_on_Hf": 0.67}, "Ra": {"effective_coordination_number": 5.51, "oxygen_bond_angstrom": 2.801, "share_of_its_oxygens_on_Si": 0.36, "share_of_its_oxygens_on_Hf": 0.82}}, "Si_O_Si_bridges": 42, "oxygens_on_one_Si": 12, "O_O_bonds": 0}, "structure_from_the_learned_potentials": {"cell_angstrom": [10.5, 10.5, 28.0], "elements": "O Si O O Si O O O Si O O O Si Si O O Si O O Si Si Si O O O O O O O Si Si O O Si O Si Si O Si O O O O O O O Si O O Si O Si O Si O Si O O O Si O O O Si O O Si Si O O O O O O Hf O O Hf O Hf O Hf O O Hf O O O O O O Hf O O Hf Hf O O Hf O Hf O O O O O O Hf Hf Hf O Hf O Hf Hf O Hf O O O O Hf O O O Hf Hf O O Hf O O O Hf O O Hf O O O Hf O O O Dy Dy O O O O O Ra Ra", "tags": "111010011110011110000000011011011100110100001000111110100110100100001011222122221211212122112121111122112111112221121122112212211222121112221221111111111", "positions_angstrom": [[0.848, 1.934, 14.211], [8.094, 4.476, 14.448], [5.953, 6.124, 9.127], [5.727, 4.44, 7.279], [5.22, 8.705, 11.253], [9.86, 3.636, 5.879], [4.069, 10.345, 7.618], [6.97, 7.622, 17.044], [0.069, 0.083, 11.385], [6.945, 3.802, 9.656], [5.975, 8.05, 12.495], [3.89, 1.062, 5.275], [5.192, 7.603, 6.063], [6.961, 0.153, 9.486], [0.738, 4.801, 9.866], [3.112, 5.957, 9.275], [1.49, 6.097, 9.261], [2.062, 2.992, 5.628], [9.553, 6.292, 6.037], [6.739, 4.906, 8.436], [4.602, 10.347, 6.072], [10.162, 10.208, 6.505], [0.714, 2.523, 7.815], [4.682, 3.587, 5.191], [3.867, 2.398, 7.534], [5.913, 1.901, 14.846], [1.616, 10.233, 11.659], [0.279, 1.008, 5.708], [8.957, 2.433, 8.687], [9.773, 7.835, 9.946], [3.622, 2.554, 5.914], [0.832, 7.367, 10.092], [3.408, 1.572, 12.444], [6.602, 0.672, 15.612], [6.201, 0.14, 6.24], [4.479, 6.776, 8.907], [8.99, 6.411, 12.433], [0.226, 1.332, 10.347], [4.22, 1.172, 8.56], [3.297, 0.983, 9.878], [7.399, 4.626, 5.303], [4.439, 8.884, 5.365], [8.222, 4.952, 7.75], [5.248, 6.187, 5.268], [5.788, 1.126, 8.965], [1.017, 6.368, 7.745], [5.783, 4.693, 5.686], [9.318, 7.638, 8.373], [10.365, 5.569, 12.296], [0.156, 4.298, 11.307], [4.114, 9.733, 11.796], [3.086, 0.411, 11.404], [9.626, 0.352, 12.672], [8.778, 4.847, 6.203], [9.711, 9.342, 10.647], [7.301, 9.563, 6.743], [8.658, 9.953, 5.964], [1.337, 3.517, 12.017], [9.1, 7.736, 13.334], [10.303, 7.266, 7.129], [7.777, 1.234, 10.455], [10.142, 0.188, 8.059], [4.367, 7.405, 7.434], [8.173, 2.816, 10.035], [7.586, 9.566, 8.345], [0.325, 8.695, 6.475], [10.347, 1.604, 8.826], [0.586, 2.57, 6.2], [9.217, 3.532, 11.066], [6.732, 8.081, 6.34], [8.708, 7.0, 10.892], [4.52, 7.94, 10.039], [8.761, 9.425, 20.794], [5.262, 6.702, 20.994], [1.763, 8.176, 22.38], [5.425, 2.614, 17.32], [3.504, 1.78, 22.803], [0.009, 0.34, 21.273], [5.255, 4.172, 20.797], [0.009, 5.588, 21.28], [1.446, 4.644, 17.495], [5.264, 8.175, 22.384], [3.816, 4.217, 14.024], [10.402, 2.966, 18.957], [7.01, 0.338, 21.281], [3.758, 2.587, 19.101], [7.008, 1.778, 22.809], [10.144, 2.174, 16.444], [0.012, 9.471, 22.747], [1.76, 6.701, 20.992], [1.403, 7.846, 18.174], [1.378, 1.098, 16.002], [1.758, 1.452, 20.988], [9.308, 5.933, 17.91], [8.756, 2.924, 22.384], [2.838, 6.506, 17.584], [3.659, 10.393, 19.095], [2.542, 6.868, 15.704], [8.754, 1.507, 18.363], [8.119, 3.389, 17.813], [1.756, 2.924, 22.381], [7.015, 9.471, 22.757], [10.421, 0.148, 18.987], [7.983, 0.979, 16.442], [3.511, 7.032, 22.803], [9.192, 5.073, 15.501], [7.902, 5.412, 13.104], [4.974, 3.557, 15.489], [1.715, 9.728, 18.623], [3.959, 1.191, 17.539], [0.008, 1.777, 22.805], [3.51, 5.589, 21.278], [8.761, 6.702, 20.993], [2.463, 2.888, 13.488], [1.879, 3.342, 18.947], [8.759, 1.455, 20.991], [9.292, 1.226, 14.663], [6.632, 5.436, 19.048], [3.514, 9.474, 22.755], [0.013, 7.029, 22.808], [1.901, 1.562, 17.921], [7.468, 5.77, 17.298], [5.267, 9.422, 20.798], [5.26, 1.451, 20.995], [7.189, 0.434, 19.083], [8.763, 8.175, 22.381], [7.009, 5.587, 21.282], [3.4, 5.194, 19.2], [4.63, 5.067, 16.918], [3.509, 0.338, 21.278], [6.999, 4.22, 22.758], [1.766, 9.423, 20.794], [8.458, 2.961, 14.092], [5.256, 2.926, 22.383], [3.211, 2.15, 15.669], [4.267, 7.8, 17.85], [5.082, 4.11, 18.692], [8.75, 4.174, 20.8], [7.014, 7.028, 22.809], [1.756, 4.173, 20.798], [9.944, 4.116, 17.293], [0.002, 4.22, 22.754], [3.505, 4.223, 22.755], [7.423, 10.372, 14.372], [5.876, 9.006, 18.514], [7.898, 9.33, 12.534], [6.494, 9.612, 10.655], [10.465, 10.254, 15.455], [2.529, 10.066, 16.701], [6.726, 4.744, 15.348], [5.507, 10.378, 16.575], [0.073, 7.664, 15.691], [4.871, 7.723, 15.075]]}, "structure_after_r2SCAN": {"cell_angstrom": [10.5, 10.5, 28.0], "elements": "O Si O O Si O O O Si O O O Si Si O O Si O O Si Si Si O O O O O O O Si Si O O Si O Si Si O Si O O O O O O O Si O O Si O Si O Si O Si O O O Si O O O Si O O Si Si O O O O O O Hf O O Hf O Hf O Hf O O Hf O O O O O O Hf O O Hf Hf O O Hf O Hf O O O O O O Hf Hf Hf O Hf O Hf Hf O Hf O O O O Hf O O O Hf Hf O O Hf O O O Hf O O Hf O O O Hf O O O Dy Dy O O O O O Ra Ra", "tags": "111010011110011110000000011011011100110100001000111110100110100100001011222122221211212122112121111122112111112221121122112212211222121112221221111111111", "positions_angstrom": [[0.823, 1.928, 14.172], [8.116, 4.413, 14.356], [5.957, 6.129, 9.11], [5.727, 4.44, 7.279], [5.232, 8.703, 11.236], [9.86, 3.636, 5.879], [4.069, 10.345, 7.618], [6.972, 7.585, 16.981], [0.068, 0.062, 11.368], [6.947, 3.798, 9.642], [5.983, 8.019, 12.455], [3.89, 1.062, 5.275], [5.192, 7.603, 6.063], [6.961, 0.158, 9.488], [0.764, 4.775, 9.84], [3.12, 5.945, 9.253], [1.496, 6.084, 9.259], [2.062, 2.992, 5.628], [9.553, 6.292, 6.037], [6.739, 4.906, 8.436], [4.602, 10.347, 6.072], [10.162, 10.208, 6.505], [0.714, 2.523, 7.815], [4.682, 3.587, 5.191], [3.867, 2.398, 7.534], [5.913, 1.842, 14.792], [1.617, 10.2, 11.625], [0.279, 1.008, 5.708], [8.951, 2.423, 8.662], [9.784, 7.82, 9.943], [3.622, 2.554, 5.914], [0.845, 7.357, 10.08], [3.392, 1.552, 12.434], [6.601, 0.618, 15.571], [6.201, 0.14, 6.24], [4.479, 6.776, 8.907], [9.01, 6.371, 12.39], [0.231, 1.318, 10.336], [4.22, 1.172, 8.56], [3.287, 0.983, 9.862], [7.399, 4.626, 5.303], [4.439, 8.884, 5.365], [8.222, 4.952, 7.75], [5.248, 6.187, 5.268], [5.788, 1.127, 8.952], [1.017, 6.368, 7.745], [5.783, 4.693, 5.686], [9.318, 7.638, 8.373], [10.401, 5.563, 12.244], [0.19, 4.274, 11.291], [4.117, 9.724, 11.763], [3.082, 0.398, 11.392], [9.61, 0.322, 12.63], [8.778, 4.847, 6.203], [9.719, 9.327, 10.615], [7.301, 9.563, 6.743], [8.658, 9.953, 5.964], [1.36, 3.482, 11.993], [9.106, 7.686, 13.301], [10.303, 7.266, 7.129], [7.775, 1.243, 10.44], [10.142, 0.188, 8.059], [4.367, 7.405, 7.434], [8.181, 2.815, 10.022], [7.586, 9.566, 8.345], [0.325, 8.695, 6.475], [10.347, 1.604, 8.826], [0.586, 2.57, 6.2], [9.244, 3.525, 11.021], [6.732, 8.081, 6.34], [8.717, 6.969, 10.854], [4.518, 7.945, 10.02], [8.801, 9.358, 20.726], [5.301, 6.635, 20.925], [1.802, 8.109, 22.31], [5.419, 2.554, 17.24], [3.543, 1.714, 22.734], [0.048, 0.273, 21.204], [5.294, 4.106, 20.728], [0.048, 5.522, 21.211], [1.441, 4.584, 17.446], [5.303, 8.108, 22.315], [3.832, 4.205, 13.973], [10.413, 2.919, 18.898], [7.049, 0.271, 21.212], [3.77, 2.525, 19.031], [7.047, 1.711, 22.74], [10.139, 2.119, 16.397], [0.051, 9.404, 22.678], [1.799, 6.635, 20.923], [1.399, 7.784, 18.145], [1.373, 1.04, 15.939], [1.798, 1.385, 20.918], [9.271, 5.886, 17.803], [8.795, 2.858, 22.315], [2.823, 6.453, 17.546], [3.694, 10.336, 19.024], [2.498, 6.76, 15.685], [8.781, 1.458, 18.325], [8.122, 3.32, 17.766], [1.796, 2.857, 22.312], [7.054, 9.405, 22.688], [10.459, 0.094, 18.924], [7.984, 0.924, 16.396], [3.551, 6.965, 22.734], [9.227, 4.989, 15.396], [7.927, 5.345, 13.005], [4.998, 3.526, 15.421], [1.746, 9.654, 18.562], [3.961, 1.131, 17.47], [0.048, 1.71, 22.736], [3.549, 5.522, 21.209], [8.8, 6.635, 20.924], [2.47, 2.869, 13.505], [1.888, 3.274, 18.884], [8.798, 1.388, 20.922], [9.291, 1.188, 14.632], [6.658, 5.385, 18.98], [3.553, 9.407, 22.686], [0.052, 6.962, 22.739], [1.912, 1.515, 17.843], [7.42, 5.728, 17.203], [5.306, 9.356, 20.729], [5.299, 1.384, 20.926], [7.21, 0.385, 19.024], [8.802, 8.109, 22.312], [7.048, 5.52, 21.213], [3.435, 5.126, 19.129], [4.723, 5.03, 16.86], [3.548, 0.271, 21.208], [7.039, 4.153, 22.689], [1.805, 9.356, 20.725], [8.443, 2.9, 13.976], [5.295, 2.859, 22.314], [3.205, 2.11, 15.566], [4.248, 7.758, 17.796], [5.112, 4.042, 18.631], [8.79, 4.108, 20.731], [7.053, 6.961, 22.74], [1.796, 4.106, 20.729], [9.935, 4.077, 17.236], [0.041, 4.153, 22.685], [3.544, 4.156, 22.686], [7.406, 10.305, 14.337], [5.869, 8.958, 18.446], [7.899, 9.274, 12.538], [6.5, 9.61, 10.64], [10.474, 10.216, 15.359], [2.546, 10.02, 16.638], [6.747, 4.686, 15.241], [5.51, 10.317, 16.519], [-0.032, 7.605, 15.756], [4.793, 7.708, 15.033]]}, "notes_on_the_results": {"known_limit": "Where our DFT code holds a lanthanide's 4f shell in the core, it uses pslibrary's PAW files with an added f projector. That projector was set by agreement with VASP, so a repeat in VASP isn't wholly independent. "}, "run_times": ["melt and quench of 2 cells with the learned potential PET-MAD, 64 runs (153 atoms): 2,595 to 5,361 s each on 4 vCPUs (AMD EPYC, Intel Xeon).", "r²SCAN relaxation in our DFT code, 128 runs (153 atoms): 208 to 2,687 s each on 16 vCPUs (AMD EPYC, Intel Xeon).", "HSE06 single point in our DFT code, 4 runs (153 atoms): 413 to 945 s each on 16 vCPUs (AMD EPYC, Intel Xeon)."]}